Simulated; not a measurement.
{"material": "amorphous As₁₅Se₆₁Te₂₄", "family": "infrared chalcogenide glasses", "design": {"base": "Se", "second": "Te", "second_percent": 24, "third": "As", "third_percent": 15, "fourth": null, "fourth_percent": 0}, "nominal_atomic_percent": {"As": 15.0, "Se": 61.0, "Te": 24.0}, "method": "One cell of this glass. A learned potential (a NEP) made a melt of about 100 atoms at 1400 K. The DFT code then cooled it on r²SCAN+rVV10's own forces, from 1200 to 300 K at 14 K/ps under 0.3 GPa, at Γ, with large-core PAW datasets, a cutoff of 300 eV, a smearing of 0.15 eV, steps of 10 fs and a loose convergence of the electrons. It then relaxed the atoms and the volume at 0 K, with its usual datasets. One cell's values scatter about the glass's. The load was chosen to bring six trial glasses near their measured densities when a learned potential cooled them. So fast a quench leaves more disorder than a real glass has, and the composition may really crystallise or unmix. The DFT code calculated the cells in r²SCAN+rVV10 at Γ, without spin. A cell counts as relaxed if no force is over 0.15 eV/Å. A learned potential proposes how the ions follow a strain or a field, and directions in which it slides are pinned. That can leave one cell's modulus a fifth too high. The moduli are Voigt's averages, an upper bound. Neighbours are counted within 0.4 Å of the sum of their covalent radii but not across four-membered rings, and their means are over the atoms. The mean bond length averages each kind of bond's median. The formation energy is from the elements' crystals, in the same build and at the same cutoff but on their own k-meshes, with no correction. The electrons' responses are plain r²SCAN's. ε∞ and the Born charges are by perturbation theory, on a shifted 2×2×2 mesh. The spectrum is the DFT code's, of independent electrons on a 2×2×2 mesh, with the empty bands raised by HSE06's shift. Tauc's line is fitted where α is 100,000 to 400,000 per cm. The index is at 1550 nm, from that spectrum alone. The index leaves out the defects' absorption, below the Tauc gap or under 0.25 eV in r²SCAN. From that cut up to the foot of the range of Tauc's fit, or to 0.2 eV above the cut if that is higher, ε₂ is capped by a curve of Tauc's form, (1 − cut/E)², which is scaled to meet the spectrum there, so that ε₂ falls to zero with no step. That shape is a choice. The cut, and the share of ε₂ that the cap keeps, are the whole glass's. A nearly gapless cell's index can be a fifth from the others'.", "check_against_measurements": "None of these values has been checked against measurements.", "atoms_in_the_cell": {"As": 16, "Se": 63, "Te": 25}, "density_g_per_cm3": 4.685, "youngs_modulus_gpa": null, "mean_coordination": 2.192, "mean_bond_length_angstrom": 2.49, "formation_energy_ev_per_atom": 0.041, "static_dielectric_constant": 13.905, "refractive_index": 3.045, "tauc_gap_ev": 1.32, "bulk_modulus_gpa": null, "shear_modulus_gpa": null, "electronic_dielectric_constant": 9.302, "hse06_gap_between_levels_at_gamma_ev": 1.404, "failures": [], "structure_relaxed_by_dft": {"cubic_cell_side_angstrom": 14.916, "positions_angstrom": {"As": [[6.142, 14.397, 13.662], [5.61, 11.553, 8.753], [1.335, 6.773, 7.443], [4.291, 4.487, 9.124], [14.262, 10.547, 4.33], [2.224, 4.035, 12.005], [1.009, 13.735, 5.08], [8.588, 11.789, 4.293], [12.242, 8.157, 2.184], [4.095, 3.18, 4.739], [2.177, 11.62, 11.268], [4.932, 0.825, 1.902], [4.67, 1.439, 11.038], [14.848, 13.776, 0.189], [10.346, 5.078, 3.269], [13.372, 12.346, 10.779]], "Se": [[3.421, 1.343, 6.196], [14.4, 3.837, 7.28], [3.369, 14.498, 4.629], [10.793, 10.714, 8.113], [3.07, 10.058, 2.143], [3.039, 3.705, 1.326], [5.646, 7.911, 8.688], [9.93, 8.413, 4.926], [0.955, 9.582, 5.946], [1.205, 9.485, 11.76], [0.34, 0.029, 13.044], [2.413, 2.162, 10.495], [5.882, 13.59, 2.53], [10.716, 10.616, 4.47], [12.657, 8.139, 14.707], [11.863, 0.286, 12.432], [4.551, 6.305, 0.189], [7.532, 8.75, 4.726], [14.745, 3.961, 11.556], [4.863, 13.798, 8.358], [9.677, 7.76, 13.008], [12.811, 13.778, 4.537], [11.036, 2.179, 13.63], [7.459, 10.204, 2.845], [12.648, 5.825, 2.771], [11.011, 3.33, 4.721], [12.986, 8.307, 8.12], [5.973, 2.274, 3.506], [13.284, 5.812, 14.554], [9.594, 13.258, 2.704], [13.919, 11.734, 14.166], [11.045, 14.764, 5.751], [7.75, 2.199, 8.823], [8.588, 0.049, 8.125], [5.524, 3.379, 12.249], [7.325, 12.007, 10.471], [0.649, 12.245, 3.199], [0.558, 12.308, 9.573], [9.299, 6.417, 9.046], [6.678, 1.26, 0.256], [1.541, 1.583, 14.373], [5.436, 6.853, 2.322], [4.403, 8.844, 5.51], [1.066, 4.989, 0.694], [7.704, 3.481, 6.902], [14.529, 9.03, 2.488], [6.404, 4.581, 10.426], [2.949, 5.88, 10.525], [14.382, 1.789, 6.215], [2.217, 2.782, 3.332], [4.857, 6.076, 7.42], [3.727, 10.448, 9.773], [10.402, 10.071, 10.338], [0.372, 0.394, 7.876], [9.99, 11.1, 14.402], [9.659, 3.241, 12.077], [0.036, 7.028, 5.349], [12.662, 7.217, 5.998], [12.839, 0.042, 0.901], [9.873, 3.658, 1.372], [3.922, 0.145, 12.908], [14.336, 6.553, 8.977], [1.831, 4.481, 7.035]], "Te": [[14.462, 2.901, 0.583], [13.799, 0.851, 3.123], [6.735, 10.581, 12.487], [4.982, 12.603, 0.403], [2.106, 11.857, 6.693], [9.627, 0.719, 3.803], [9.671, 14.041, 11.771], [11.936, 13.053, 8.681], [3.207, 7.888, 3.197], [1.979, 9.552, 14.276], [8.798, 7.515, 0.494], [12.853, 9.746, 11.025], [9.909, 4.858, 6.907], [7.828, 4.987, 0.565], [11.641, 2.696, 8.476], [14.268, 6.366, 12.187], [4.493, 8.453, 13.725], [9.133, 13.521, 14.413], [7.45, 8.006, 11.789], [8.001, 8.196, 7.779], [12.076, 11.19, 0.926], [6.698, 14.208, 6.639], [13.471, 0.779, 9.764], [11.402, 4.387, 10.628], [4.398, 11.273, 5.082]]}}, "notes_on_the_results": {"why_null": "Values of youngs_modulus_gpa, bulk_modulus_gpa and shear_modulus_gpa that aren't known to be sound are left out."}, "run_times": ["melt and quench on a learned NEP in LAMMPS, and an anneal on PET-MAD-S 1.6, of which only 4 hot melts are used here, 6 runs (96 to 104 atoms): 1,261 to 1,412 s each on 4 vCPUs (AMD EPYC).", "r²SCAN+rVV10 dynamics in the DFT code, for one of a quench's four stages, 16 runs (96 to 104 atoms): 188 to 271 s each on one H100.", "r²SCAN+rVV10 relaxation, 4 runs (96 to 104 atoms): 769 to 1,027 s each on 8 vCPUs (Intel Xeon).", "r²SCAN optical spectrum and HSE06 levels in the DFT code, 4 runs (96 to 104 atoms): 192 to 523 s each on 16 vCPUs (Intel Xeon).", "r²SCAN+rVV10 elastic constants in the DFT code, with the ions' moves proposed by the learned potential PET-MAD-S 1.6, 4 runs (96 to 104 atoms): 323 to 612 s each on 16 vCPUs (AMD EPYC, Intel Xeon).", "r²SCAN response to a field in the DFT code, 4 runs (96 to 104 atoms): 22 to 26 s each on one H100.", "r²SCAN+rVV10 force constants in the DFT code, along moves proposed by the learned potential PET-MAD-S 1.6, 4 runs (96 to 104 atoms): 158 to 391 s each on 16 vCPUs (AMD EPYC, Intel Xeon)."]}